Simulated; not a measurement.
{"formula": "Fe2PdPt4Cu", "space_group": "P4mm", "property": "relaxed structure and formation energy", "method": {"name": "r²SCAN", "program": "our DFT code", "known_error": "On magnetic metals in our tests, it missed measured formation enthalpies by 0.08 eV per atom and volumes by 2% on average. Its competing phases and elements may have used any of our builds. Put on one zero, their energies agreed within 0.13 meV per atom in nine of ten, but about one magnetic run in fifty ended in another state."}, "notes": ["A learned potential took the relaxation's first steps, and DFT finished it. No distortion of lower symmetry was looked for, except any that an order of spins or orbitals brings, so the crystal may be unstable against one.", "The values with spin–orbit coupling rest on a further run, with no atom moved and the spins started along c. All the others leave it out. In our tests on six compounds, our DFT code and VASP differed by 0.01 eV per atom on average in the coupling's effect on the formation energy.", "The hull is built from a list of measured and predicted phases of these elements, in the same method. Most of those were relaxed by a learned potential and then loosely by DFT, which in a few left the potential's cell as it was.", "In our tests the cohesive energies of 22 transition metals missed by 0.4 eV per atom on average, and a compound carries its elements' errors in proportion.", "The states at the Fermi level are averaged over about 0.1 eV.", "A label such as Fe1 counts that element's sites, in the structure's order.", "Our list of phases has no other structure of this formula, so none was compared.", "r²SCAN puts the magnetic metals Cr, Fe and Co too low in energy beside many of their compounds, so one that has been made can seem unstable, most of all where that element is among its competing phases. In our tests, the formation energies of CoSb, Co₂P, Zr₂Co, HfCo₂, FeGe, FeSi and Cr₃Si lay about 0.1 to 0.2 eV per atom above measured ones, but those of Pt's alloys with Cr or Fe (CrPt₃, FePt, FePt₃ and Fe₃Pt) lay about as far below.", "r²SCAN can give a metal moments that are too large, or that the real one lacks, and can choose the wrong order."], "caution": "Some of these results are doubtful; see the notes after them.", "structure": {"cell": {"a": 2.742, "c": 15.006}, "sites": [["Fe", "1a", 0, 0, 0], ["Fe", "1a", 0, 0, 0.2481], ["Pd", "1a", 0, 0, 0.5049], ["Pt", "1b", 0.5, 0.5, 0.124], ["Pt", "1b", 0.5, 0.5, 0.3676], ["Pt", "1b", 0.5, 0.5, 0.6396], ["Pt", "1b", 0.5, 0.5, 0.8798], ["Cu", "1a", 0, 0, 0.7576]], "relaxed_in": "r²SCAN", "before_relaxation": {"source": "a calculated one, made by putting other elements into a structure from the Materials Project or the Crystallography Open Database and relaxing it with the learned potential PET-OMat", "space_group": "P4mm", "cell": {"a": 2.753, "c": 15.094}, "sites": [["Fe", "1a", 0, 0, 0], ["Fe", "1a", 0, 0, 0.2468], ["Pd", "1a", 0, 0, 0.5035], ["Pt", "1b", 0.5, 0.5, 0.1231], ["Pt", "1b", 0.5, 0.5, 0.3661], ["Pt", "1b", 0.5, 0.5, 0.6378], ["Pt", "1b", 0.5, 0.5, 0.8807], ["Cu", "1a", 0, 0, 0.7576]]}}, "values": {"formation_energy_eV_per_atom": -0.245, "energy_above_hull_meV_per_atom": 49, "cohesive_energy_eV_per_atom": 5.25, "band_gap_eV": 0.0, "states_at_fermi_level_per_eV_per_atom": 0.72, "unenhanced_sommerfeld_coefficient_mJ_per_K2_per_mol_of_atoms": 1.71, "density_g_per_cm3": 15.63, "volume_Å3_per_atom": 14.1, "magnetic_order": "ferromagnetic", "kind_of_order_is_decided_in_this_method": false, "net_moment_μB_per_formula_unit": 7.72, "formation_energy_with_spin_orbit_eV_per_atom": -0.232, "band_gap_with_spin_orbit_eV": 0.0, "states_at_fermi_level_with_spin_orbit_per_eV_per_atom": 0.69, "dimensions_of_bonding": 3, "is_polar": true, "nearest_neighbours_Å": {"Pt–Cu": 2.63, "Fe–Pt": 2.64, "Pd–Pd": 2.74}, "neighbours": {"Fe1 and Fe2": "8 Pt at 2.64 to 2.69 Å and 4 Fe at 2.74 Å [cuboctahedron]", "Pd": "4 Pd at 2.74 Å and 8 Pt (4 at 2.80 and 4 at 2.83 Å) [cuboctahedron]", "Pt1": "8 Fe at 2.69 Å and 4 Pt at 2.74 Å [cuboctahedron]", "Pt2": "4 Fe at 2.64 Å, 4 Pt at 2.74 Å and 4 Pd at 2.83 Å [cuboctahedron]", "Pt3": "4 Cu at 2.63 Å, 4 Pt at 2.74 Å and 4 Pd at 2.80 Å [cuboctahedron]", "Pt4": "4 Fe at 2.65 Å, 4 Cu at 2.67 Å and 4 Pt at 2.74 Å [cuboctahedron]", "Cu": "8 Pt (4 at 2.63 and 4 at 2.67 Å) and 4 Cu at 2.74 Å [cuboctahedron]"}, "shortest_distances_of_other_pairs_Å": {"Fe–Cu": 3.64, "Pd–Cu": 3.79, "Fe–Pd": 3.85}, "lowest_mixture_of_other_formulas": [{"formula": "FePt2Cu", "space_group": "I4/mmm", "share_of_atoms": 0.5, "formation_energy_eV_per_atom": -0.327, "structure_is_from": "OQMD"}, {"formula": "FePdPt2", "space_group": "P4/mmm", "share_of_atoms": 0.5, "formation_energy_eV_per_atom": -0.261, "structure_is_by_analogy": true}], "energy_above_that_mixture_meV_per_atom": 49}, "notes_on_the_results": {"notes": ["The formation energy is relative to ferromagnetic bcc Fe, fcc Pd (ferromagnetic in r²SCAN, unlike the real metal; the moments lower that metal by about 10 meV per Pd atom), fcc Pt and fcc Cu.", "The magnetic order is undecided, since the lowest states are too close to rank with confidence."]}, "run_times": {"relaxation_and_ground_state": ["Our DFT code, r²SCAN single point, 14 runs: from 13 s (8 atoms, 72 k-points, spin-polarised) to 63 s (16 atoms, 196 k-points, spin-polarised, light settings) on 4 vCPUs (AMD EPYC), summing to 9.8 min.", "Our DFT code, r²SCAN single point, 8 runs (spin-polarised): from 22 s (16 atoms, 200 k-points, light settings) to 47 s (32 atoms, 100 k-points, light settings) on 16 vCPUs (AMD EPYC), summing to 4.0 min.", "Our DFT code, r²SCAN relaxation, 6 runs (spin-polarised): from 20 s (8 atoms, 392 k-points, 5 steps) to 93 s (32 atoms, 100 k-points, 6 steps) on 16 vCPUs (AMD EPYC), summing to 4.2 min.", "Our DFT code, r²SCAN single point with band energies (8 atoms, 784 k-points, bands at 198 k-points, spin-polarised): 38 s on 16 vCPUs (AMD EPYC).", "Our DFT code, r²SCAN single point with density of states (8 atoms, 162 k-points, 1,296-point k-mesh for the density of states, spin-polarised): 20 s on 16 vCPUs (AMD EPYC).", "Our DFT code, r²SCAN+SOC single point with density of states (8 atoms, 162 k-points, 1,296-point k-mesh for the density of states): 35 s on 16 vCPUs (AMD EPYC).", "Together these used 3.3 vCPU-hours."]}}